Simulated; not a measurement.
{"material": "Ruddlesden–Popper Sr₃Ti₂O₇ with 2 Ba for Sr in 2 formula units, in the lowest arrangement found, stress-free", "wanted": "its permittivity, soft modes and gap, as a capacitor's dielectric", "series": ["Ruddlesden–Popper Sr₃Ti₂O₇ with n times 1 Ba for Sr, in the lowest arrangement found, stress-free: the share changes", "Ruddlesden–Popper Sr₃Ti₂O₇ with 2 M for Sr in 2 formula units, in the lowest arrangement found, stress-free: M changes"], "method": "Plane-wave PAW DFT in VASP 6.6.1 (a patched build, r10), at 0 K and without spin, in a neutral periodic cell, Sr₄Ba₂Ti₄O₁₄. It has a cutoff of 600 eV, mostly the GW potentials, a correction for Pulay stress, and 16 k-points, moved a quarter of a step off Γ. The learned potential PET-MAD relaxed all 6 distinct arrangements of the added and missing atoms. It then searched for distortions from 190 shaken starts, and PBEsol relaxed its lowest minimum. The arrangements had two searches, of which the second and longer favoured symmetric ones, and replaced the first only if PBEsol put it 3 meV per formula unit lower. As the cell repeats, its added Ba atoms form endless sheets of sites under 4 Å apart. Each functional relaxed the atoms and the lattice itself, and went on downhill wherever a vibration at Γ was unstable, alone or with a strain, whose stiffness was taken from the learned potential. So only distortions with this cell's period were tried. Force constants are by central differences: along all 69 directions in PBEsol, and along the soft and polar ones (17 in r²SCAN+rVV10 and 17 in the LDA) in the others, with PBEsol's between the rest. Optical permittivities and Born charges are by perturbation theory, which VASP doesn't have for meta-GGAs. So each permittivity that is labelled r²SCAN+rVV10 has that functional's structure and forces, but PBEsol's optical part and Born charges on that structure. For fields of 1 MV/cm, the atoms are relaxed at fixed strain under the field's forces on their zero-field Born charges, with the symmetry that the field leaves. Gaps are on a finer mesh through Γ. A hybrid's is for the r²SCAN+rVV10 structure, as PBEsol's gap there plus the hybrid's change from it on a coarse mesh. The dielectric-dependent hybrid is PBE0 with its share of exact exchange set to 1 over PBEsol's mean optical permittivity there.", "definitions": "Permittivities are relative and at fixed strain, for one domain with classical ions at 0 K, and have no part from moving walls, hopping defects or carriers. a, b and c are the conventional axes of the ideal Ruddlesden–Popper structure, as this cell deforms them. Where it shears them, values along a, b and c are along the three perpendicular directions that lie nearest to them. A mean is a third of the trace. A numerical range is for every force constant being 0.1 eV/Å² stiffer or softer, and a permittivity is given as over a value where a direction that carries a dipole is too flat to resolve. The permittivity between two fields is the change in electric displacement over the change in field, each applied to the relaxed cell. An axis's soft mode is the lowest transverse vibration that gives at least a tenth of the ions' permittivity along it, or else the one that gives most. Where several give about a tenth, a slight change in the forces can change which that is. A negative frequency is an imaginary one. A polar distortion is one that allows a polarisation which the ions on their ideal sites wouldn't, and may be only a dopant's off-centring. Shifts are from the nearest ideal sites, less the anions' mean shift. Their polarisation has no part from the electrons, and includes that of the atoms that move around a dopant or vacancy, which isn't ferroelectricity. Space groups hold within 0.012 Å, and coordinations are Hoppe's effective ones. A cell's framework is the bonds of the cations on Ti's sites, up to 1.3 times each one's mean length. The cell counts as its phase while it keeps most of the ideal framework's bonds, gains few others, and keeps roughly its shape, so it may be tilted, distorted, or rebuilt around a dopant.", "known_errors": ["Against measurements, where the first method is judged by marks that were set beforehand. In these checks alone, a cell with any polar distortion counts as having a 1/ε of 0, since none of the measured crystals is ferroelectric.", "1/ε of titanates and KTaO₃ at room temperature, in r²SCAN+rVV10, PBEsol and the LDA: 5 values are off by a mean 46%, 61% and 32%, or with signs −43%, −61% and −12% (mark 20%). That misses. Scored again afterwards, with each polar cell's own permittivity: 5 values are off by a mean 36%, 42% and 32%, or with signs −33%, −41% and −12%.", "1/ε of rutile, titanates and BaZrO₃ under 50 K, in r²SCAN+rVV10, PBEsol and the LDA: 6 values are off by a mean 32%, 49% and 31%, or with signs −27%, −49% and −2.7% (mark 20%). That misses.", "1/ε between undoped oxides or their axes, in r²SCAN+rVV10, PBEsol and the LDA: 20 changes are off by 23%, 24% and 26% of their mean size (mark 50%); the sign is right in 20, 20 and 20 of 20 (mark 80%). That passes. Scored again afterwards, with each polar cell's own permittivity: 20 changes are off by 24%, 26% and 26% of their mean size; the sign is right in 20, 19 and 20 of 20.", "1/ε with doping or alloying, in rutile, perovskites and MgO, where Al in rutile has only a sign, in r²SCAN+rVV10, PBEsol and the LDA: 7 changes are off by 132%, 122% and 136% of their mean size (mark 50%); the sign is right in 8, 5 and 7 of 10 (mark 80%). That misses. Scored again afterwards, with each polar cell's own permittivity: 7 changes are off by 62%, 72% and 63% of their mean size; the sign is right in 8, 6 and 7 of 10.", "Whether a crystal, alloy or strained film is ferroelectric when cold, in r²SCAN+rVV10, PBEsol and the LDA: it's right in 17, 15 and 17 of 19 (mark 80%). That passes.", "SrTiO₃'s permittivity between ±1 MV/cm at room temperature, from a fit that is probably extrapolated, and which of two directions in rutile a field lowers more, in r²SCAN+rVV10, PBEsol and the LDA: 1 value is off by 39%, 54% and 17%, or with signs 39%, 54% and 17% (mark 30%); the sign is right in 1, 1 and 1 of 1 (mark 100%). That misses.", "Undoped oxides' soft modes at room temperature, in r²SCAN+rVV10, PBEsol and the LDA: 11 values are off by a mean 17%, 27% and 15%, or with signs −14%, −27% and −9% (mark 15%). That misses.", "Undoped oxides' lattice constants at room temperature, in r²SCAN+rVV10, PBEsol and the LDA: 12 values are off by a mean 0.2%, 0.3% and 1.2%, or with signs −0.2%, −0.3% and −1.2% (mark 0.5%). That passes.", "Undoped oxides' optical permittivity, which for the first method is PBEsol's on its structure, in r²SCAN+rVV10, PBEsol and the LDA: 7 values are off by a mean 15%, 16% and 15%, or with signs 15%, 16% and 15% (mark 10%). That misses.", "Undoped oxides' gaps, mostly optical ones, in HSE06, the dielectric-dependent hybrid, r²SCAN+rVV10, PBEsol and the LDA: 18 values are off by a mean 8%, 6%, 29%, 42% and 40%, or with signs −2.6%, 3.0%, −29%, −42% and −40% (mark 10%); 11 changes are off by 38%, 20%, 38%, 48% and 43% of their mean size (mark 50%); the sign is right in 10, 11, 10, 9 and 10 of 11 (mark 80%). That passes.", "A ferroelectric cell's permittivity is that of one frozen domain. So a dopant or strain that makes it more polar can lower it here, and yet raise it at room temperature, by bringing the Curie point nearer. No such permittivity has a check against measurements.", "A finer k-mesh moved a soft mode's force constant by up to 0.1 eV/Å² in rutile, anatase and SrTiO₃, which is about 3% of a permittivity of 100, and 30% of one of 1,000. Equivalent axes can differ by as much. Four cases were repeated whole on finer meshes, which moved their gaps by under 1%.", "In the first 63 repeats in Quantum ESPRESSO, with other potentials, PBEsol's 1/ε differed by a median 3%. Soft crystals differed more: KTaO₃'s permittivity was about 330 here and 2,500 there, and BaO's 109 and 75.", "A doped cell is one arrangement, and not an average over them. So the arrangement, and the cell's shape, can decide the sign of a change, and of a trend with the share.", "The learned potential slightly favours polar forms. Of the first 135 cells that were searched again from another seed, two ended lower, by 1 and 4 meV per formula unit. "], "doubts": ["Some of these results are doubtful; see the notes after them."], "static_permittivity_along_a_b_c": {"r²SCAN+rVV10": [316, 316, 31.2], "PBEsol": [384, 384, 32.0], "LDA": [146, 146, 28.5]}, "mean_static_permittivity": {"r²SCAN+rVV10": 221, "PBEsol": 267, "LDA": 107}, "optical_permittivity_along_a_b_c": {"PBEsol on the r²SCAN+rVV10 structure": [5.67, 5.67, 5.32], "PBEsol": [5.66, 5.66, 5.33], "LDA": [5.67, 5.67, 5.35]}, "along b (the most polarisable axis in PBEsol)": {"static_permittivity's_numerical_range": {"r²SCAN+rVV10": [277, 369], "PBEsol": [326, 470], "LDA": [137, 157]}, "permittivity_between_fields_of_±1_MV_per_cm": {"r²SCAN+rVV10": 144, "PBEsol": 154, "LDA": 115}, "polarisation_gained_in_each_field_uC_per_cm2": {"r²SCAN+rVV10": [12.67, 12.67], "PBEsol": [13.56, 13.56], "LDA": [10.07, 10.07]}, "energy_stored_in_each_field_J_per_cm3": {"r²SCAN+rVV10": [4.69, 4.69], "PBEsol": [4.79, 4.79], "LDA": [4.47, 4.47]}}, "soft_mode_along_a_b_c_per_cm": {"r²SCAN+rVV10": [81, 81, 210], "PBEsol": [72, 72, 200], "LDA": [104, 104, 211]}, "its_share_of_the_ions'_permittivity": {"r²SCAN+rVV10": [0.98, 0.98, 0.26], "PBEsol": [0.97, 0.97, 0.29], "LDA": [0.23, 0.23, 0.28]}, "the_cell's_lowest_and_highest_optical_vibration_per_cm": {"PBEsol": [71, 769]}, "gap_eV": {"r²SCAN+rVV10": 2.27, "PBEsol": 1.86, "LDA": 1.86, "HSE06": 3.38, "dielectric-dependent hybrid": 3.48}, "dielectric-dependent_hybrid's_share_of_exact_exchange": 0.18, "space_group": {"r²SCAN+rVV10": "I4/mmm", "PBEsol": "I4/mmm", "LDA": "I4/mmm"}, "a_b_c_A": {"r²SCAN+rVV10": [3.932, 3.932, 20.473], "PBEsol": [3.925, 3.925, 20.386], "LDA": [3.889, 3.889, 20.2]}, "angles_deg": {"r²SCAN+rVV10": [90.0, 90.0, 90.0], "PBEsol": [90.0, 90.0, 90.0], "LDA": [90.0, 90.0, 90.0]}, "volume_per_formula_unit_A3": {"r²SCAN+rVV10": 158.29, "PBEsol": 157.02, "LDA": 152.74}, "mean_polar_shift_of_Ti_along_a_b_c_A": {"r²SCAN+rVV10": [0.0, 0.0, 0.0], "PBEsol": [0.0, 0.0, 0.0], "LDA": [0.0, 0.0, 0.0]}, "mean_angle_at_the_anions_that_join_octahedra_deg": {"r²SCAN+rVV10": 179.6, "PBEsol": 179.5, "LDA": 179.5}, "what_explains_them_in_r²SCAN+rVV10": {"by_element": {"Sr": {"mean_bond_A": 2.654, "shortest_bond_A": 2.469, "coordination": 8.5, "largest_shift_A": 0.03, "mean_PBEsol_born_charge_along_a_b_c_e": [2.36, 2.36, 2.98]}, "Ba": {"mean_bond_A": 2.816, "shortest_bond_A": 2.78, "coordination": 12.0, "largest_shift_A": 0.0, "mean_PBEsol_born_charge_along_a_b_c_e": [2.83, 2.83, 2.29]}, "Ti": {"mean_bond_A": 1.97, "shortest_bond_A": 1.93, "coordination": 5.9, "largest_shift_A": 0.09, "mean_PBEsol_born_charge_along_a_b_c_e": [7.05, 7.05, 5.72]}, "O": {"largest_shift_A": 0.09, "mean_PBEsol_born_charge_along_a_b_c_e": [-3.09, -3.09, -2.81]}}, "framework's_bonds": {"ideal": 24, "lost": 0, "new": 0}, "valence_edge": {"over_the_mean_potential_at_the_oxygen_cores_eV": 121.99, "elements'_shares": {"O": 0.97}}, "conduction_edge": {"over_the_mean_potential_at_the_oxygen_cores_eV": 124.26, "elements'_shares": {"Ti": 0.95}}}, "changes": {"from": "Ruddlesden–Popper Sr₃Ti₂O₇, stress-free", "1000 over the mean static permittivity": {"r²SCAN+rVV10": -5.4, "PBEsol": -3.5, "LDA": -1.8, "methods_agree_on_the_sign": "yes"}, "the permittivity between fields of ±1 MV/cm along the most polarisable axis": {"r²SCAN+rVV10": 31.0, "PBEsol": 18.0, "LDA": 9.0, "methods_agree_on_the_sign": "yes"}, "the gap, in eV": {"r²SCAN+rVV10": -0.08, "PBEsol": -0.06, "LDA": -0.05, "HSE06": -0.09, "dielectric-dependent hybrid": -0.13, "methods_agree_on_the_sign": "yes"}}, "wholly_in_r²SCAN+rVV10": {"method": "The same structure and force constants, with r²SCAN+rVV10's own optical permittivity and Born charges, from finite fields on a k-mesh of their own. In tests in PBEsol, such meshes made the optical permittivity 2 to 3% too low.", "static_permittivity_along_a_b_c": [303, 303, 30.1], "optical_permittivity_along_a_b_c": [5.08, 5.08, 4.86]}, "r²SCAN+rVV10_structure": {"cell_A": [[3.932, 3.932, 0.0], [3.932, -3.932, 0.0], [-1.966, -1.966, -10.237]], "fractional_positions": {"Sr": "0.1849 0.5000 0.3698; 0.6849 0.0000 0.3698; 0.3151 0.0000 0.6302; 0.8151 0.5000 0.6302", "Ba": "0.0000 0.5000 0.0000; 0.5000 0.0000 0.0000", "Ti": "0.3998 0.5000 0.7996; 0.1002 0.0000 0.2004; 0.8998 0.0000 0.7996; 0.6002 0.5000 0.2004", "O": "0.1502 0.2500 0.8004; 0.1502 0.7500 0.8004; 0.3055 0.5000 0.6110; 0.3498 0.2500 0.1996; 0.6502 0.2500 0.8004; 0.1945 0.0000 0.3890; 0.8055 0.0000 0.6110; 0.0000 0.0000 0.0000; 0.3498 0.7500 0.1996; 0.6502 0.7500 0.8004; 0.8498 0.7500 0.1996; 0.8498 0.2500 0.1996; 0.6945 0.5000 0.3890; 0.5000 0.5000 0.0000"}}, "notes_on_the_results": {"doubts": ["The functionals differ more than twofold on the static permittivity along b (the most polarisable axis in PBEsol)."]}, "run_times": ["a search with the learned potential PET-MAD (24 atoms): 120 s on 16 vCPUs (Intel Xeon).", "a search with the learned potential PET-MAD (24 atoms): 126 s on 32 vCPUs (Intel Xeon).", "PBEsol relaxation in VASP, 2 runs (24 atoms): 143 to 280 s each on 16 vCPUs (Intel Xeon).", "PBEsol forces on displaced atoms in VASP, 2 runs (24 atoms): 749 to 934 s each on 16 vCPUs (Intel Xeon).", "r²SCAN+rVV10 relaxation in VASP (24 atoms): 1,166 s on 16 vCPUs (Intel Xeon).", "PBEsol permittivity and Born charges by perturbation theory in VASP, 2 runs (24 atoms): 1,280 to 1,800 s each on 16 vCPUs (AMD EPYC).", "r²SCAN+rVV10 forces on displaced atoms in VASP, 3 runs (24 atoms): 875 to 1,155 s each on 16 vCPUs (AMD EPYC, Intel Xeon).", "r²SCAN+rVV10 relaxation under constant forces in VASP, 2 runs (24 atoms): 1,297 to 1,580 s each on 16 vCPUs (AMD EPYC).", "r²SCAN+rVV10 levels on a fine mesh in VASP (24 atoms): 260 s on 16 vCPUs (Intel Xeon).", "PBEsol relaxation under constant forces in VASP (24 atoms): 617 s on 16 vCPUs (AMD EPYC).", "PBEsol levels on a fine mesh in VASP, 2 runs (24 atoms): 127 to 205 s each on 16 vCPUs (AMD EPYC, Intel Xeon).", "LDA relaxation in VASP (24 atoms): 403 s on 16 vCPUs (AMD EPYC).", "LDA forces on displaced atoms in VASP (24 atoms): 771 s on 16 vCPUs (AMD EPYC).", "LDA permittivity and Born charges by perturbation theory in VASP (24 atoms): 1,783 s on 16 vCPUs (AMD EPYC).", "LDA relaxation under constant forces in VASP (24 atoms): 468 s on 16 vCPUs (AMD EPYC).", "LDA levels on a fine mesh in VASP (24 atoms): 134 s on 16 vCPUs (AMD EPYC).", "HSE06 single point in VASP (24 atoms): 842 s on 32 vCPUs (AMD EPYC).", "dielectric-dependent hybrid single point in VASP (24 atoms): 3,425 s on 32 vCPUs (AMD EPYC).", "r²SCAN+rVV10 permittivity and Born charges in finite fields in VASP (24 atoms): 2,733 s on 32 vCPUs (AMD EPYC)."]}